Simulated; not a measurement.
{"formula": "La4Sb2AsS", "space_group": "P2/m", "property": "optical response and colour of a metal", "method": {"name": "r²SCAN+rVV10", "program": "dft", "known_error": "In our tests on 21 metals, its reflectance near 633 nm missed the measured one by 4 percentage points in the median, but by 19 to 28 in copper, TiN and AuAl₂, and in an earlier test by 38 in VN."}, "notes": ["The spectrum is that of independent particles, without local fields or spin–orbit coupling. The free electrons' damping isn't calculated, but taken as 0.1 eV. The transitions between bands are smeared by 0.1 eV, and their lifetimes, which would smooth peaks and dips, are left out.", "A reflectance is a flat surface's at normal incidence, and the colour is that of its mirror reflection in daylight. They and ε are means over polarisations. The film is free-standing and has that mean ε, and the sunlight is AM1.5G. The sphere is far smaller than the wavelength, and a value for a range is a mean over photon energy.", "r²SCAN+rVV10 misplaces the f levels of La, so the transitions from or to them are unreliable.", "The lowest plasmon is taken as the first energy at which ε₁ rises through zero with an ε₂ under 2, or under 5 if that zero is sharp. The strongest peak of energy loss can lie far higher."], "structure": {"cell": {"a": 7.677, "b": 4.444, "c": 7.7, "beta": 109.4}, "sites": [["La", "2m", 0.245, 0, 0.7344], ["La", "2n", 0.2548, 0.5, 0.2654], ["Sb", "1a", 0, 0, 0], ["Sb", "1e", 0.5, 0.5, 0], ["As", "1f", 0, 0.5, 0.5], ["S", "1g", 0.5, 0, 0.5]], "relaxed_in": "r²SCAN+rVV10", "starting_structure": "a calculated one from the Alexandria database"}, "values": {"unscreened_plasma_energy_of_free_electrons_eV": 3.12, "polarisation_of_plasmon_and_onset": "none, as they are those of the mean ε", "lowest_plasmon_eV": 0.9, "interband_onset_eV": null, "width_of_clear_window_above_plasmon_eV": 0.19, "reflectance_percent": {"450 nm": 34, "550 nm": 31, "633 nm": 32, "650 nm": 33}, "permittivity_at_633_nm": {"ε1": 7.9, "ε2": 7.9}, "interband_ε2": {"0.5 eV": 0.99, "0.75 eV": 0.5, "1 eV": 0.64, "1.25 eV": 2.4, "1.5 eV": 5.6, "2 eV": 7.6, "3 eV": 9.0, "5 eV": 7.6}, "colour_CIELAB": {"L*": 63, "a*": 0, "b*": -4, "C*": 4}, "sunlight_absorbed_by_an_opaque_piece_percent": 65, "daylight_through_a_10_nm_film_percent": 47, "width_of_hyperbolic_range_eV": 0.0, "absorption_of_a_small_sphere_in_water_um2_per_um3": {"400 to 700 nm": 11, "700 to 1350 nm": 4.1}, "mean_interband_ε2_from_800_to_2500_nm": 1.8}, "ground_state": {"method": "r²SCAN+rVV10", "program": "dft", "energy_above_hull_meV_per_atom": 27, "magnetic_order": "none"}, "notes_on_the_results": {"notes": ["With the transitions between bands, the lowest plasmon lies at 0.90 eV, where the mean ε₁ rises through zero and ε₂, with the free electrons' part, is 1.9.", "Up to 8 eV, the mean ε₂ of the transitions between bands has local peaks of 9.7 at 3.4 eV and 9.1 at 6.2 eV. It is already over 1 at 0.3 eV, the lowest energy that is looked at, so no onset is given. But it falls under 1 higher up. Counting only energies below 5 eV, it stays there longest from 0.50 eV, and that stretch ends at 1.09 eV. It stays under 1 from the plasmon up to 1.09 eV, which is a clear window of 0.19 eV.", "At 633 nm, depending on the polarisation, the reflectance runs from 30 to 36%, a contrast of 6 points.", "Between 0.5 and 5 eV, a small sphere of it in water absorbs with its most prominent peak at 0.81 eV, where its cross-section for each volume is 36 μm² per μm³ and ε is −3.0 + 2.1i for the polarisation that absorbs most. By 5 eV that cross-section has risen further, to 46. The sphere's plasmon needs ε₁ near −3.5 and a small ε₂."]}, "run_times": {"this_property": ["r²SCAN+rVV10 single point with independent-particle optics (8 atoms, 250 k-points, 164 bands, k·p interpolation between the k-points): 53 s on 16 vCPUs (AMD EPYC)."]}}